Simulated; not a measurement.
{"formula": "MgCoRh2C", "space_group": "P4/mmm", "property": "optical response and colour of a metal", "method": {"name": "r²SCAN", "program": "dft", "known_error": "In our tests on 21 metals, its reflectance near 633 nm missed the measured one by 4 percentage points in the median, but by 19 to 28 in copper, TiN and AuAl₂, and in an earlier test by 38 in VN."}, "notes": ["The spectrum is that of independent particles, without local fields or spin–orbit coupling. The free electrons' damping isn't calculated, but taken as 0.1 eV. The transitions between bands are smeared by 0.1 eV, and their lifetimes, which would smooth peaks and dips, are left out.", "A reflectance is a flat surface's at normal incidence, and the colour is that of its mirror reflection in daylight. They and ε are means over polarisations. The film is free-standing and has that mean ε, and the sunlight is AM1.5G. The sphere is far smaller than the wavelength, and a value for a range is a mean over photon energy.", "These are the figures of the magnetic order that is given, and can change much with that order. The plasma energy and colour can be far off if the moments are false.", "The lowest plasmon is taken as the first energy at which ε₁ rises through zero with an ε₂ under 2, or under 5 if that zero is sharp. The strongest peak of energy loss can lie far higher. Over 8 eV ε₁ often grazes zero, so the plasmon can be many eV wide, and another zero could have counted. Its energy hasn't been tested against measurement.", "The remaining notes are on the crystal's structure and ground state.", "r²SCAN puts the magnetic metals Cr, Fe and Co too low in energy beside many of their compounds, so one that has been made can seem unstable, most of all where that element is among its competing phases.", "r²SCAN can give a metal moments that are too large, or that the real one lacks, and can choose the wrong order."], "values": {"unscreened_plasma_energy_of_free_electrons_eV": 2.4, "polarisation_of_plasmon_and_onset": "along c", "lowest_plasmon_eV": 16.23, "interband_onset_eV": null, "reflectance_percent": {"450 nm": 53, "550 nm": 55, "633 nm": 62, "650 nm": 63}, "permittivity_at_633_nm": {"ε1": -5.8, "ε2": 27}, "interband_ε2": {"0.5 eV": 49, "0.75 eV": 35, "1 eV": 30, "1.25 eV": 30, "1.5 eV": 34, "2 eV": 25, "3 eV": 12, "5 eV": 6.5}, "plasmonic_quality_−ε1/ε2_at_633_nm": 0.22, "colour_CIELAB": {"L*": 80, "a*": 3, "b*": 3, "C*": 4}, "sunlight_absorbed_by_an_opaque_piece_percent": 43, "daylight_through_a_10_nm_film_percent": 22, "width_of_hyperbolic_range_eV": null, "absorption_of_a_small_sphere_in_water_um2_per_um3": {"400 to 700 nm": 16, "700 to 1350 nm": 3.6}, "mean_interband_ε2_from_800_to_2500_nm": 34}, "structure": {"cell": {"a": 4.043, "c": 3.796}, "sites": [["Mg", "1a", 0, 0, 0], ["Co", "1c", 0.5, 0.5, 0], ["Rh", "2e", 0, 0.5, 0.5], ["C", "1d", 0.5, 0.5, 0.5]], "relaxed_in": "r²SCAN", "starting_structure": "a calculated one from the Alexandria database"}, "ground_state": {"method": "r²SCAN", "program": "dft", "energy_above_hull_meV_per_atom": 38, "magnetic_order": "antiferromagnetic"}, "notes_on_the_results": {"notes": ["The free electrons' plasma energy is 2.40 eV (2.0 across c and 3.0 along c). The plasmon is given for light polarised along c, where the crystal conducts best. That polarisation's ε₁ first rises through zero at 0.40 eV, but with an ε₂ of 69 that is too damped to count as a plasmon. The lowest zero that is sharp, or has little loss, is the plasmon at 16.23 eV.", "Up to 8 eV, the mean ε₂ of the transitions between bands has a local peak of 36 at 1.7 eV. For light polarised along c, the ε₂ of the transitions between bands is already over 1 at 0.3 eV, the lowest energy that is looked at, so no onset is given. A clear window, in which it stays under 1 just above the plasmon, is looked for only where the plasmon lies under 5 eV.", "At 633 nm, depending on the polarisation, the reflectance runs from 60 to 67%, a contrast of 7 points.", "The absorption of a small sphere of it in water has no strong, clear peak between 0.5 and 5 eV, but rises to 66 μm² per μm³ by 5 eV. The sphere's plasmon needs ε₁ near −3.5 and a small ε₂.", "From 4.27 eV to 5.32 eV, ε₁ is negative for one polarisation and positive for another, and that is the widest of several such stretches. But to count as hyperbolic it has to be larger in size than ε₂ in both, and no such range is 0.05 eV wide. Within that stretch it comes nearest at 4.64 eV, where ε is −1.3 + 7.4i across c and 1.3 + 5.6i along c.", "The order of its spins splits polarisations that the structure makes alike, so its contrast between polarisations and any hyperbolic range may owe something to that order, and aren't given as values."]}, "run_times": {"this_property": ["r²SCAN single point with independent-particle optics (10 atoms, 700 k-points, 350-point k-mesh for the optics, 136 bands, k·p interpolation between the k-points, spin-polarised): 73 s on 16 vCPUs (AMD EPYC)."]}}